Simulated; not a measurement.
{"formula": "EuRhIn2", "space_group": "Cmcm", "property": "orbital make-up of the electronic states", "method": {"name": "r²SCAN, with Löwdin's projections of the states", "program": "our DFT code", "known_error": "In our tests on 61 crystals, our DFT code and VASP agreed within 0.05 eV on a centre and 1 point on a share nine times in ten, but another choice of orbitals often changes a share by 10 to 60% of itself, and typically moves a centre by 0.1 eV, or by 0.3 for an early metal's d and 0.7 for a metal's p."}, "notes": ["Our DFT code projects the states on free atoms' orbitals, made orthogonal by Löwdin's method, and our own script averages over energy, so counts and shares are approximate.", "A shell's centre is the mean energy of the middle 80% of its filled states, over all its element's atoms, and its marks are the means around their 10% and 90% points. Its count includes its share of the bonds, so a formally empty shell has one too.", "Energies are from the Fermi level, and states are counted down to −12 eV, or −17 for Eu 5d, In 5s and In 5p. A shell may have gaps between its marks, so its centre is a mean and needn't be a level. Weight in a distant band can pull a mark far out, and the centre too.", "Densities of states are of both spins, and are converged to about 5%, except beside narrow peaks and in dips. Those at the Fermi level are averaged over about 0.1 eV, so beside a steep edge they take in its tail.", "The rest of the states lies in shells that aren't named, such as most elements' outer s, or in no orbital, as between the atoms. Most metals' empty p shells aren't projected on, so their neighbours' counts and shares take in part of that weight.", "The d shell of Eu is wide enough to take in part of the neighbours' states, so its weight in the filled states and at the Fermi level can be too high.", "These states are calculated without spin–orbit coupling, which would split Eu 4f and In 5p.", "The remaining notes are on the crystal's structure and ground state.", "r²SCAN puts Eu's filled 4f levels too high, which narrows the gap of a compound of divalent Eu or closes it, and its volume can be 5% too small. It also binds trivalent Eu too weakly, by about 0.6 eV for each Eu atom beyond its usual error, in our test against measurement.", "r²SCAN can choose the wrong magnetic order in a metal."], "caution": "The crystal's structure or ground state is in some doubt; see the notes after the results.", "values": {"filled_shells": {"Eu 5d": {"electrons_per_atom": 1.7, "centre_eV": -2.88, "lower_mark_eV": -6.5, "upper_mark_eV": -0.5}, "Eu 4f": {"electrons_per_atom": 6.8, "centre_eV": -0.37, "lower_mark_eV": -0.6, "upper_mark_eV": -0.2}, "Rh 4d": {"electrons_per_atom": 8.5, "centre_eV": -2.11, "lower_mark_eV": -3.4, "upper_mark_eV": -1.0}, "In 5s": {"electrons_per_atom": 1.0, "centre_eV": -5.93, "lower_mark_eV": -7.9, "upper_mark_eV": -2.4}, "In 5p": {"electrons_per_atom": 1.9, "centre_eV": -2.7, "lower_mark_eV": -6.2, "upper_mark_eV": -0.5}}, "states_at_the_fermi_level_per_eV_per_atom": 0.71, "mean_states_per_eV_per_atom_in_ranges_from_the_fermi_level": {"−1.5 to 0 eV": 1.72, "−0.3 to 0 eV": 1.63, "0 to 0.3 eV": 0.54, "0 to 1.5 eV": 0.45}, "shares_at_the_fermi_level_percent": {"Eu 4f": 33, "In 5p": 28, "Rh 4d": 18, "Eu 5d": 13, "In 5s": 4, "the rest": 4}, "states_at_the_fermi_level_per_eV_per_atom_of_its_element": {"Eu 5d": 0.37, "Eu 4f": 0.93, "Rh 4d": 0.51, "In 5s": 0.051, "In 5p": 0.4}}, "structure": {"cell": {"a": 4.379, "b": 10.414, "c": 8.023}, "sites": [["Eu", "4c", 0, 0.0625, 0.25], ["Rh", "4c", 0, 0.7848, 0.25], ["In", "8f", 0, 0.3494, 0.052]], "relaxed_in": "r²SCAN", "starting_structure": "a calculated one from the Materials Project"}, "ground_state": {"method": "r²SCAN", "program": "our DFT code", "energy_above_hull_meV_per_atom": 0, "magnetic_order": "ferromagnetic"}, "notes_on_the_results": {"notes": ["Within 1.5 eV of the Fermi level the density of states, per eV and atom and averaged over about 0.1 eV, is highest (6.60) at −0.35 eV. It stays above half of that from −0.47 to −0.23 eV. Within 1.5 eV of the Fermi level it is lowest (0.28) at the upper end of that range.", "The remaining notes are on the crystal's structure and ground state.", "Learned potentials relaxed some other structures of this formula and put them higher, and DFT didn't calculate them, so one may still be lower."]}, "run_times": {"this_property": ["Our DFT code, r²SCAN single point with density of states (8 atoms, 405 k-points, 2,048-point k-mesh for the density of states, spin-polarised): 71 s on 16 vCPUs (AMD EPYC)."]}}